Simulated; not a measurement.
{"formula": "La2CoPdO6", "space_group": "R-3", "property": "relaxed structure and formation energy", "method": {"name": "r²SCAN+U (U = 2.3 eV on Co)", "program": "dft", "known_error": "On oxides and halides with a U in our tests, it missed measured formation enthalpies by 0.03 eV per atom and volumes by 1% on average. Its competing phases and elements may have used any of our builds. Put on one zero, their energies agreed within 0.13 meV per atom in nine of ten, but about one magnetic run in fifty ended in another state."}, "notes": ["A learned potential took the relaxation's first steps, and DFT finished it. No distortion of lower symmetry was looked for, except any that an order of spins or orbitals brings, so the crystal may be unstable against one.", "The hull is built from a list of measured and predicted phases of these elements, in the same method. Most of those were relaxed by a learned potential and then loosely by DFT, which in a few left the potential's cell as it was.", "The energies of the metals with a U, and of O₂, F₂ and Cl₂, each have a shift that is fitted to measured formation enthalpies.", "Through its 9 O, La shares faces with 1 Co and 1 Pd, edges with 6 La, 3 Co and 3 Pd, and corners with 6 La. Through its 6 O, Co shares faces with 2 La, edges with 6 La, and corners with 6 Pd. Through its 6 O, Pd shares faces with 2 La, edges with 6 La, and corners with 6 Co.", "Our list of phases has no other structure of this formula, so none was compared.", "Its gap is called direct or indirect in the zone of the magnetic cell, which is twice as large as the crystal's primitive cell and folds its bands.", "In our tests on oxides, the gap in r²SCAN with a U missed measured ones by 0.5 eV on average, and was about as often too wide as too narrow.", "r²SCAN+U can choose the wrong magnetic order, or give one to a crystal that really has none."], "caution": "Some of these results are doubtful; see the notes after them.", "structure": {"cell": {"a": 5.663, "c": 13.34}, "sites": [["La", "6c", 0, 0, 0.2508], ["Co", "3a", 0, 0, 0], ["Pd", "3b", 0, 0, 0.5], ["O", "18f", -0.0034, 0.4194, 0.7505]], "relaxed_in": "r²SCAN+U (U = 2.3 eV on Co)", "before_relaxation": {"source": "a calculated one from the Alexandria database", "space_group": "R-3", "cell": {"a": 5.688, "c": 13.186}, "sites": [["La", "6c", 0, 0, 0.2473], ["Co", "3a", 0, 0, 0], ["Pd", "3b", 0, 0, 0.5], ["O", "18f", 0.0139, 0.4256, 0.7494]]}}, "values": {"formation_energy_eV_per_atom": -2.433, "energy_above_hull_meV_per_atom": 0, "band_gap_eV": 1.53, "gap_is_direct": false, "least_direct_gap_eV": 1.63, "density_g_per_cm3": 7.25, "volume_Å3_per_atom": 12.35, "magnetic_order": "antiferromagnetic", "kind_of_order_is_decided_in_this_method": true, "net_moment_μB_per_formula_unit": 0.0, "dimensions_of_bonding": 3, "is_polar": false, "nearest_neighbours_Å": {"Pd–O": 2.01, "Co–O": 2.04, "La–O": 2.38}, "neighbours": {"La": "9 O (3 at 2.38, 3 at 2.78 and 3 at 2.81 Å) [3 more O at 3.28 Å]", "Co": "6 O at 2.04 Å [CoO₆ octahedron]", "Pd": "6 O at 2.01 Å [PdO₆ octahedron]", "O": "1 Pd at 2.01 Å, 1 Co at 2.04 Å (Pd–O–Co 155°) and 3 La (1 at 2.38, 1 at 2.78 and 1 at 2.81 Å)"}, "shortest_distances_of_other_pairs_Å": {"La–Pd": 3.32, "La–Co": 3.35, "La–La": 3.94, "Co–Pd": 3.95}, "lowest_mixture_of_other_formulas": [{"formula": "LaCoO3", "space_group": "R-3c", "share_of_atoms": 0.5, "formation_energy_eV_per_atom": -2.546, "structure_is_from": "the Materials Project"}, {"formula": "La2Pd2O7", "space_group": "Fd-3m", "share_of_atoms": 0.275, "formation_energy_eV_per_atom": -2.114, "structure_is_from": "Alexandria"}, {"formula": "La2Pd2O5", "space_group": "P4_2/m", "share_of_atoms": 0.225, "formation_energy_eV_per_atom": -2.483, "structure_is_from": "the Materials Project"}], "energy_above_that_mixture_meV_per_atom": -20}, "notes_on_the_results": {"notes": ["The formation energy is relative to double hcp La, Co's fitted energy, fcc Pd (ferromagnetic in r²SCAN, unlike the real metal; the moments lower that metal by about 10 meV per Pd atom) and O₂'s fitted energy.", "Occupations of the d shells' natural orbitals, out of 1 for each spin, with U = 2.3 eV on Co: Co, majority 1.00 × 3, 0.96 × 2 and minority 0.98 × 2, 0.14 × 2, 0.06.", "The electrons with a U may settle in several states, and this is the lowest that a search found in this cell."]}, "run_times": {"relaxation_and_ground_state": ["The learned potential PET-OMat, first guess at the structure, which DFT may not use (10 atoms): 8 s on 4 vCPUs (AMD EPYC).", "r²SCAN+U single point, 14 runs: from 5 s (10 atoms, 4×4×4 k-mesh, light settings) to 32 s (10 atoms, 80 k-points, spin-polarised) on 4 vCPUs (AMD EPYC), summing to 4.2 min.", "r²SCAN+U single point, 5 runs (spin-polarised): from 5 s (20 atoms, 32 k-points, light settings) to 45 s (20 atoms, 200 k-points) on 16 vCPUs (AMD EPYC), summing to 84 s.", "r²SCAN+U search for the lowest filling of the orbitals, 3 runs (spin-polarised, light settings): from 23 s (20 atoms, 12 k-points) to 33 s (10 atoms, 3×3×3 k-mesh) on 4 vCPUs (AMD EPYC), summing to 86 s.", "r²SCAN+U relaxation, 5 runs (10 atoms): from 10 s (80 k-points, spin-polarised, 5 steps) to 65 s (7×7×7 k-mesh, spin-polarised, 10 steps) on 16 vCPUs (AMD EPYC), summing to 2.8 min.", "r²SCAN+U relaxation (10 atoms, 4×4×4 k-mesh, 6 steps): 12 s on 4 vCPUs (AMD EPYC).", "r²SCAN+U single point (10 atoms, 80 k-points, spin-polarised): 23 s on 4 vCPUs (AMD EPYC).", "r²SCAN+U single point with band energies, 2 runs (20 atoms, 200 k-points, spin-polarised): 42 s (bands at 28 k-points) and 54 s (bands at 132 k-points) on 16 vCPUs (AMD EPYC).", "Together these used 2.0 vCPU-hours."]}}